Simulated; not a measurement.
{"formula": "CoRuGa2", "space_group": "P4/mmm", "property": "Mössbauer parameters", "of": {"nucleus": "99Ru"}, "method": {"name": "r²SCAN", "program": "dft", "known_error": "In our tests its isomer shifts missed 11 measured ones by 0.06 mm/s on average, of a range of 1.9."}, "notes": ["The parameters are for atoms at rest. Velocities are for the γ ray of 89.4 keV. The coupling is eQVzz, for the excited level's tabulated quadrupole moment Q of +231 mb (Stone, IAEA, INDC(NDS)-0833, 2021).", "The hyperfine field rests on the calculated magnetic order, leaves out its orbital and dipolar parts, which can be as large, and isn't given as a value. In our tests on two oxides, with parallel spins, it was 0.9 and 2.9 times the measured one.", "The isomer shift is against Ru metal, from the density at the nucleus by a straight line that is fitted to the measured shifts of 11 sites. Four of those are complex ions, which we calculated in salts of our own choice. We haven't compared this nucleus's calculated couplings with measured ones.", "The gradients are those of the magnetic state, whose order, uneven filling of the orbitals or slight distortion can give a site a gradient or an asymmetry that the structure's symmetry forbids.", "The remaining notes are on the crystal's structure and ground state.", "r²SCAN puts the magnetic metals Cr, Fe and Co too low in energy beside many of their compounds, so one that has been made can seem unstable, most of all where that element is among its competing phases.", "r²SCAN can give a metal moments that are too large, or that the real one lacks, and can choose the wrong order."], "structure": {"cell": {"a": 4.114, "c": 3.007}, "sites": [["Co", "1a", 0, 0, 0], ["Ru", "1c", 0.5, 0.5, 0], ["Ga", "2e", 0, 0.5, 0.5]], "relaxed_in": "r²SCAN", "starting_structure": "a calculated one from the Open Quantum Materials Database"}, "values": {"sites": {"Ru": {"isomer_shift_mm_per_s": -0.55, "quadrupole_coupling_mm_per_s": -0.07, "Vzz_1e21_V_per_m2": -0.87, "asymmetry": 0.47, "Vzz_axis": "along c", "contact_hyperfine_field_T": null}}}, "ground_state": {"method": "r²SCAN", "program": "dft", "energy_above_hull_meV_per_atom": 57, "magnetic_order": "antiferromagnetic"}, "notes_on_the_results": {"notes": ["At Ru the calculation gives a contact hyperfine field of zero.", "By Löwdin's projections, Ru's d orbitals hold 7.61 electrons, and dxy + dx²−y² − (dxz + dyz)/2 − dz² is +0.06, with z along the axis of Vzz. These counts move charge from anions to cations, so they compare only between sites with like neighbours, and to about 0.03 electron. A positive imbalance makes Vzz more positive, but uneven p orbitals, which aren't counted, often outweigh it."]}, "run_times": {"this_property": ["r²SCAN single point with electric field gradients, 2 runs (8 atoms, spin-polarised): 42 s (1,872 k-points) and 64 s (3,724 k-points) on 16 vCPUs (AMD EPYC).", "r²SCAN single point (8 atoms, 864 k-points, spin-polarised): 29 s on 16 vCPUs (AMD EPYC).", "Together these used 36 vCPU-minutes."]}}